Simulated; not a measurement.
{"series": "addition to dangling bonds, as the crystal changes (reaction: GeH₂(g) → GeH₂*; face: (001)-2×1; cover of the other sites: none; site: neighbouring atoms of two dimers in one row)", "what_changes": "the crystal", "about": "These values are gathered from the members' own records, and the series may have further members that aren't given here. A pair of members is compared in the methods that have both. The methods disagree on it if two put it in opposite orders, each by more than any stated margin, and it's otherwise too close to tell if one is within that margin. Signs are counted likewise. A percentage is null where the mean size is within the margin. Agreement between methods doesn't show that they're right.", "quantities": [{"quantity": "the reaction energy, in eV", "methods_and_checks": ["Plane-wave PAW DFT on slabs in the DFT code, with no zero-point terms. A learned potential proposed the structures, r²SCAN+rVV10 converged them, and any other method is a single point on those. This sort of step missed our check against measurements. Against the measured activation energy of acetylene's sticking on Si(001), with zero-point terms added and the lowest of our mechanisms, r²SCAN+rVV10 was 0.50 eV too low (311% of its size). On the same structures the error was 0.48 eV (302%) in HSE06-D3(BJ), 0.41 eV (255%) in rev-vdW-DF2, 0.01 eV (6%) in RPBE. An apparent activation energy of sticking is only a rough measure of the saddle's energy from the gas. RPBE has no dispersion term, so can put a state that dispersion binds, as it does a large adsorbed molecule, far too high. The methods' agreement is therefore also counted without it."], "members": [{"member": "Ge, at neighbouring atoms of two dimers in one row (bare Ge and bare Ge)", "r²SCAN+rVV10": -2.55, "HSE06-D3(BJ)": -2.48, "rev-vdW-DF2": -2.15, "RPBE": -1.75}, {"member": "Si, at neighbouring atoms of two dimers in one row (bare Si and bare Si)", "note": "Its own record lists a doubt.", "r²SCAN+rVV10": -3.12, "HSE06-D3(BJ)": -3.03, "rev-vdW-DF2": -2.52, "RPBE": -2.13}], "agreement": {"margin": 0.03, "all methods but RPBE": {"on_each_member's_sign": {"agree": 2, "disagree": 0}, "on_each_pair's_order": {"agree": 1, "disagree": 0}}, "all methods": {"on_each_member's_sign": {"agree": 2, "disagree": 0}, "on_each_pair's_order": {"agree": 1, "disagree": 0}}, "HSE06-D3(BJ) against r²SCAN+rVV10": {"on_each_member's_sign": {"agree": 2, "disagree": 0}, "on_each_pair's_order": {"agree": 1, "disagree": 0}, "mean_difference": 0.08, "mean_absolute_difference_as_percent_of_the_mean_size": 2.8, "mean_absolute_difference_in_changes_between_members_as_percent_of_their_mean_size": 3.5}, "rev-vdW-DF2 against r²SCAN+rVV10": {"on_each_member's_sign": {"agree": 2, "disagree": 0}, "on_each_pair's_order": {"agree": 1, "disagree": 0}, "mean_difference": 0.5, "mean_absolute_difference_as_percent_of_the_mean_size": 17.6, "mean_absolute_difference_in_changes_between_members_as_percent_of_their_mean_size": 35.1}, "RPBE against r²SCAN+rVV10": {"on_each_member's_sign": {"agree": 2, "disagree": 0}, "on_each_pair's_order": {"agree": 1, "disagree": 0}, "mean_difference": 0.895, "mean_absolute_difference_as_percent_of_the_mean_size": 31.6, "mean_absolute_difference_in_changes_between_members_as_percent_of_their_mean_size": 33.3}}}]}